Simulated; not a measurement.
{"formula": "CsInP2O7", "space_group": "P2_1/c", "property": "lattice thermal conductivity", "of": {"temperature_K": 300}, "method": {"name": "the phonons' Boltzmann equation with three-phonon, four-phonon and isotope scattering, and wave-like tunnelling between branches, on forces from r²SCAN", "program": "The DFT code, and phono3py 4.13, with our own scripts for the force constants, the four-phonon rates and the isotopes' scattering", "known_error": "In our test of r²SCAN near 300 K on 44 crystals that are bonded in three dimensions, it lay typically 13% above single crystals' measured values and 50% above polycrystals', and one in ten was off by a factor of 2. Our first tests had four-phonon rates from the quartic constants alone. With this record's method, on r²SCAN's or r²SCAN+rVV10's forces from the DFT code, 68 crystals' conductivities near 300 K lay a median of 12% above their measured values, and missed them by a factor of 1.3 on average. Most of those have no molecular ion."}, "notes": ["The conductivity is a mean over directions, for the perfect lattice as it is at 0 K, whether or not that survives to this temperature.", "The force constants were fitted to the forces in 70 randomly displaced supercells, with Born charges found by perturbation theory with r²SCAN.", "The strongest bonds set the cubic forces' share, which says little of a loosely held atom.", "The carriers' medians are weighted by the heat that each mode carries, and that of the free path needn't be the product of the other two. These medians follow whichever modes still carry the heat, so more scattering can raise them.", "Branches are counted from the lowest at each wavevector.", "The phonons' mesh has 125 wavevectors, and a listed mode's share of the heat is that of all its equivalent wavevectors together. The modes nearest Γ also stand for the longer waves that the mesh misses, so their shares, and those of the lowest frequencies, depend on the mesh.", "Tunnelling between branches is in the conductivity, and is left out of the shares of the heat and of the medians.", "An element's sites are numbered in the order in which the structure lists them.", "Wavevectors q are in the reciprocal axes of the conventional cell.", "The remaining notes are on the crystal's structure and ground state.", "The gap in r²SCAN is typically 20 to 30% too narrow, by our tests."], "structure": {"cell": {"a": 7.756, "b": 10.424, "c": 8.648, "beta": 104.6}, "sites": [["Cs", "4e", 0.1944, 0.1968, 0.0443], ["In", "4e", 0.2382, 0.6012, 0.2577], ["P", "4e", 0.1327, 0.593, 0.8299], ["P", "4e", 0.4274, 0.6291, 0.6834], ["O", "4e", 0.0021, 0.0028, 0.2303], ["O", "4e", 0.0852, 0.7283, 0.7657], ["O", "4e", 0.1512, 0.5811, 0.006], ["O", "4e", 0.3193, 0.6009, 0.5156], ["O", "4e", 0.3249, 0.5575, 0.8007], ["O", "4e", 0.3861, 0.0724, 0.7741], ["O", "4e", 0.4419, 0.7291, 0.2272]], "relaxed_in": "r²SCAN", "starting_structure": "a measured one from the Crystallography Open Database"}, "values": {"conductivity_W_per_m_K": 0.89, "conductivity_by_axis_W_per_m_K": {"a": 0.87, "b": 0.83, "c": 0.97}, "isotopically_pure_conductivity_W_per_m_K": 0.89, "conductivity_in_100_nm_grains_W_per_m_K": 0.82, "conductivity_by_axis_within_one_100_nm_grain_W_per_m_K": {"a": 0.8, "b": 0.74, "c": 0.92}, "frequency_below_which_heat_is_carried_in_100_nm_grains_cm-1": {"50%": 61, "90%": 334}, "percent_of_heat_by_the_lowest_three_branches_in_100_nm_grains": 38, "lattice_thermal_diffusivity_mm2_per_s": 0.49, "isochoric_heat_capacity_MJ_per_m3_K": 1.82, "heat_carriers": {"median_free_path_nm": 3.1, "median_speed_km_per_s": 1.6, "median_lifetime_ps": 2.4, "percent_of_heat_capacity_that_carries_half_the_heat": 1.6}, "frequency_below_which_heat_is_carried_cm-1": {"50%": 49, "90%": 305}, "percent_of_heat_by_frequency_cm-1": {"0 to 100": 68, "100 to 200": 19, "200 to 300": 3, "300 to 400": 2, "400 to 500": 2, "500 to 600": 2, "over 600": 4}, "percent_of_heat_by_branch": {"1": 14, "2": 25, "3": 6, "4": 5, "5": 2, "6": 2, "7 to 132": 47}, "modes_that_carry_the_most_heat": [{"branch": 2, "at": "q = (0, 1/5, 0)", "equivalent_wavevectors": 2, "frequency_cm-1": 22, "speed_km_per_s": 3.2, "lifetime_ps": 28, "percent_of_heat": 7.6}, {"branch": 2, "at": "q = (0, 0, 1/5)", "equivalent_wavevectors": 2, "frequency_cm-1": 21, "speed_km_per_s": 2.5, "lifetime_ps": 21, "percent_of_heat": 4.5}, {"branch": 2, "at": "q = (1/5, 0, 0)", "equivalent_wavevectors": 2, "frequency_cm-1": 29, "speed_km_per_s": 2.8, "lifetime_ps": 12, "percent_of_heat": 3.9}, {"branch": 1, "at": "q = (1/5, 0, 0)", "equivalent_wavevectors": 2, "frequency_cm-1": 24, "speed_km_per_s": 2.4, "lifetime_ps": 14, "percent_of_heat": 3.1}, {"branch": 2, "at": "q = (1/5, 1/5, 0)", "equivalent_wavevectors": 4, "frequency_cm-1": 29, "speed_km_per_s": 2.2, "lifetime_ps": 9.5, "percent_of_heat": 2.7}, {"branch": 3, "at": "q = (0, 1/5, 0)", "equivalent_wavevectors": 2, "frequency_cm-1": 27, "speed_km_per_s": 3.4, "lifetime_ps": 8.2, "percent_of_heat": 2.4}, {"branch": 1, "at": "q = (1/5, 1/5, 0)", "equivalent_wavevectors": 4, "frequency_cm-1": 26, "speed_km_per_s": 2.0, "lifetime_ps": 10, "percent_of_heat": 2.4}, {"branch": 4, "at": "q = (0, 0, 1/5)", "equivalent_wavevectors": 2, "frequency_cm-1": 40, "speed_km_per_s": 3.7, "lifetime_ps": 3.7, "percent_of_heat": 1.7}], "heat_capacity_weighted_anharmonic_linewidth_percent_of_frequency": 3.5, "cubic_forces_at_classical_thermal_displacements_percent_of_harmonic": 13, "four_phonon_percent_of_heat_carrying_phonons_scattering": 13, "tunnelling_percent_of_conductivity": 39}, "ground_state": {"method": "r²SCAN", "program": "dft", "energy_above_hull_meV_per_atom": 0, "magnetic_order": "none"}, "notes_on_the_results": {"notes": ["The isotopes' scattering is by Tamura's formula, with each atom's density of modes from our own sum over 7,575 wavevectors, in place of phono3py's widths.", "The four-phonon rates are our own sum of the golden rule. Beside the quartic constants, their amplitude has the cubic ones in second order, which cancel much of the quartic term where stiff bonds swing.", "Resonances, which the three-phonon rates already count, are subtracted from the four-phonon ones, and a rate that then falls below zero is set to zero.", "The conductivity would be 12% higher without four-phonon scattering, and unchanged in the relaxation-time approximation.", "Our own correction for the longest sound waves, which phono3py's mesh samples poorly, gives 9% of the conductivity.", "The grains' walls are taken to scatter every phonon. The conductivity in grains includes 0.35 W/(m K) of tunnelling, which was calculated again with the walls' scattering added to the modes' widths. The values by axis within one grain include tunnelling.", "Tunnelling isn't calculated again for the mean values without four-phonon scattering and with one isotope of each element, but is held at 0.35 W/(m K).", "By the fitted force constants, the lowest optical mode at Γ is 31 cm⁻¹, with 58% of its kinetic energy on O (24% on O3 and 12% on O2) and 33% on Cs; and the lowest mode of the waves that double the cell, at q = (0, 1/2, 0), is 34 cm⁻¹, with 52% of its kinetic energy on Cs, 24% on O and 16% on In. Under 40 cm⁻¹ the fit can be off by tens of cm⁻¹, and can hide a weak instability. A mode can be low because its atoms are heavy, so these shares needn't show which atom is held most loosely.", "A separate calculation of its harmonic spectrum, by frozen waves, found no imaginary mode at its own wavevectors."]}, "run_times": {"this_property": ["Drawing of randomly displaced supercells: 5 s on 4 vCPUs (Intel Xeon).", "r²SCAN single point, 74 runs: from 7 s (176 atoms, 1 k-point) to 2.2 min (220 atoms, 4 k-points) on 16 vCPUs, summing to 37 min.", "r²SCAN DFPT permittivity and Born charges with their ground state (44 atoms, 16 k-points, further k-points of its own for the field's response): 98 s on 16 vCPUs (Intel Xeon).", "phono3py and our own script, phonon Boltzmann transport with three-phonon scattering and randomly sampled four-phonon processes, after a fit of force constants to given forces (44 atoms, 125 three-phonon q-points): 28 min on 16 vCPUs (Intel Xeon).", "Together these used 18 vCPU-hours."]}}